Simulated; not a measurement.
{"formula": "PbO", "space_group": "P4/nmm", "property": "point defect", "of": {"defect": "Sr on Pb's site"}, "method": {"name": "HSE06 supercell at one k-point, with the atoms relaxed from where r²SCAN+rVV10 left them after a search in PBEsol, and corrected for its size, with r²SCAN+rVV10's changes of energy in a larger supercell of 100 atoms", "program": "VASP 6.6.1, with our DFT code for the band gap and the permittivities, and pydefect 0.10.1 for the correction", "known_error": "This sort of defect wasn't checked systematically, but donors' levels deeper than 0.1 eV were 0.3 eV from measured ones on average, and anion vacancies' 0.5 eV; those tests had no larger supercell and no relaxation in the hybrid."}, "notes": ["Charges from +2 to −2 were calculated, in a supercell of 48 atoms whose images lie 10.2 Å apart. There, at one mean-value k-point, away from Γ, VASP relaxed 13 defect structures with PBEsol, and then, with r²SCAN+rVV10, the best at each charge that the defect held. A relaxation stops, often at its first step in the second functional, once it is predicted to gain under 4 meV more in the first or 8 meV in the second, and that gain is counted. One that runs out of steps may have up to 50 meV left. The size correction (after Kumagai and Oba) uses a static permittivity of 8.5 to 19.5 by axis.", "An electron that might trap itself beside it wasn't sought. Only the nearest neighbours are listed, so longer bonds may be left out.", "The remaining notes are on the crystal's structure and ground state.", "The gap in r²SCAN+rVV10 is typically 20 to 30% too narrow, by our tests."], "structure": {"origin_choice": 2, "cell": {"a": 3.979, "c": 5.012}, "sites": [["Pb", "2c", 0.25, 0.25, 0.2363], ["O", "2a", 0.75, 0.25, 0]], "relaxed_in": "r²SCAN+rVV10", "starting_structure": "a measured one from the Crystallography Open Database"}, "values": {"host_band_gap_eV": 1.96, "stable_charges": [0], "transition_levels": []}, "ground_state": {"method": "r²SCAN+rVV10", "program": "our DFT code", "energy_above_hull_meV_per_atom": 0, "magnetic_order": "none"}, "notes_on_the_results": {"notes": ["VASP then relaxed the perfect cell and two of the defect's structures in HSE06, on the same lattice but without dispersion forces. The perfect cell's atoms moved by up to 0.02 Å, which gained 0.07 eV, and the defect's structures were given the same moves beforehand. The valence-band top is the perfect cell's highest level, moved by r²SCAN's step from its k-point to the true top. The gap of 1.96 eV is HSE06's by our DFT code on r²SCAN's structure, plus the 0.07 eV by which relaxing widened it at the cell's k-point. These values leave out spin–orbit coupling, which narrows the ground state's gap by 0.05 eV.", "With r²SCAN+rVV10, VASP also relaxed the states that are stable or nearly so in a larger supercell, of 100 atoms whose images lie 12.9 Å apart, and corrected them likewise. That changed their energies by +0.01 eV at 0. HSE06 wasn't run in that cell, and its energies at those charges are given the same changes.", "The defect is neutral at every Fermi level, with no level found in the gap. No positive state was found to be stable in the gap. No negative state was found to be stable in the gap.", "Counting from the valence-band top, the study from r²SCAN+rVV10's energies, in HSE06's gap of 1.89 eV on r²SCAN's structure, has no level in the gap.", "At a charge of 0, it has 4 O at 2.39 Å, where Pb had 4 O at 2.31 Å.", "The defect's own relaxation in HSE06 gained 0.03 eV at +2 and 0.01 eV at 0."]}, "run_times": {"this_property": ["Our DFT code, r²SCAN single point, 2 runs (4 atoms): 4 s (108 k-points) and 4 s (490 k-points) on 4 vCPUs (Intel Xeon).", "Our DFT code, r²SCAN single point with band energies, 3 runs (4 atoms): from 3 s (108 k-points, bands at 89 k-points) to 5 s (216 k-points, bands at 4 k-points) on 4 vCPUs, summing to 12 s.", "Our DFT code, HSE06 single point with band energies (4 atoms, 108 k-points, bands at 1 k-point): 11 s on 16 vCPUs (AMD EPYC).", "Our DFT code, r²SCAN DFPT Γ-point phonons, permittivity and Born charges with their ground state (4 atoms, 192 k-points, further k-points of its own for the field's response): 22 s on 4 vCPUs (AMD EPYC).", "pydefect, finite-size charge corrections, 14 runs: 2 to 3 s each on 4 vCPUs (AMD EPYC), summing to 33 s.", "Its runs, timed or not, include those on the perfect crystal, and the semilocal search for the defect's structures."]}}